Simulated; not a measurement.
{"formula": "Rb2PuHCl6", "space_group": "P-1", "property": "relaxed structure and formation energy", "method": {"name": "r²SCAN+rVV10", "program": "dft", "known_error": "On compounds of Pa to Cm in our tests, with or without rVV10, it missed over 50 measured formation enthalpies by 0.07 to 0.08 eV per atom and 147 volumes by 2.2% on average."}, "notes": ["A learned potential took the relaxation's first steps, and DFT finished it. No distortion of lower symmetry was looked for, except any that an order of spins or orbitals brings, so the crystal may be unstable against one.", "The values with spin–orbit coupling rest on a further run, with no atom moved and the spins started along c. All the others leave it out. With Pa to Cm we haven't tested the coupling's effect on the formation energy against measurement, and it can differ much between functionals and between programs.", "The hull is built from a list of measured and predicted phases of these elements, in the same method. Most of those were relaxed by a learned potential and then loosely by DFT, which in a few left the potential's cell as it was.", "In our tests the cohesive energies of Th to Cm missed by up to 1 eV per atom.", "The density takes Pu's mass number as 244.", "A label such as Cl1 counts that element's sites, in the structure's order.", "Our list of phases has no other structure of this formula, so none was compared.", "A partly filled 5f shell has several states in r²SCAN, and a calculation can end in one that is up to 0.1 eV per atom above the lowest, with another gap and another ranking of the magnetic orders.", "The moments on plutonium are the spins alone, without the orbital moment, which opposes the spin and is usually as large or larger. The real moments on plutonium, and their order, may be quite different, or they may vanish. With five 5f electrons plutonium's real moment is about 1 μB at most, and with six it is zero, so a larger spin here doesn't mean a larger real moment.", "Plutonium has no stable isotope, so this crystal is radioactive.", "With spin–orbit coupling a gap in r²SCAN+rVV10 is usually too narrow, so it needn't be nearer the real one than the gap without.", "r²SCAN+rVV10 can choose the wrong magnetic order, or give one to a crystal that really has none."], "caution": "Some of these results are doubtful; see the notes after them.", "values": {"formation_energy_eV_per_atom": -2.009, "energy_above_hull_meV_per_atom": 92, "cohesive_energy_eV_per_atom": 3.57, "band_gap_eV": 1.09, "gap_is_direct": true, "least_direct_gap_eV": 1.09, "density_g_per_cm3": 3.59, "volume_Å3_per_atom": 29.12, "magnetic_order": "ferromagnetic", "kind_of_order_is_decided_in_this_method": false, "net_moment_μB_per_formula_unit": 5.0, "formation_energy_with_spin_orbit_eV_per_atom": -1.996, "band_gap_with_spin_orbit_eV": 0.89, "dimensions_of_bonding": 3, "is_polar": false, "nearest_neighbours_Å": {"H–Cl": 1.55, "Pu–Cl": 2.67, "Rb–Cl": 3.23}, "neighbours": {"Rb": "7 Cl at 3.23 to 3.38 Å", "Pu": "6 Cl (2 at 2.67, 2 at 2.70 and 2 at 2.87 Å) [PuCl₆ octahedron, angles 79 to 101°]", "H": "2 Cl at 1.55 Å (180° apart)", "Cl1": "1 H at 1.55 Å, 1 Pu at 2.87 Å and 2 Rb at 3.34 and 3.35 Å", "Cl2": "1 Pu at 2.70 Å and 3 Rb (1 at 3.29, 1 at 3.30 and 1 at 3.38 Å)", "Cl3": "1 Pu at 2.67 Å and 2 Rb at 3.23 and 3.25 Å"}, "lowest_mixture_of_other_formulas": [{"formula": "Rb2PuCl5", "space_group": "Pnma", "share_of_atoms": 0.8, "formation_energy_eV_per_atom": -2.468, "structure_is_from": "the Materials Project"}, {"formula": "HCl", "space_group": "Cmc2_1", "share_of_atoms": 0.2, "formation_energy_eV_per_atom": -0.632, "structure_is_from": "the Materials Project"}], "energy_above_that_mixture_meV_per_atom": 92}, "structure": {"cell": {"a": 6.292, "b": 7.63, "c": 7.541, "alpha": 112.07, "beta": 101.42, "gamma": 110.36}, "sites": [["Rb", "2i", 0.4554, 0.2773, 0.6865], ["Pu", "1a", 0, 0, 0], ["H", "1g", 0, 0.5, 0.5], ["Cl", "2i", 0.1085, 0.37, 0.3705], ["Cl", "2i", 0.0833, 0.8332, 0.249], ["Cl", "2i", 0.4753, 0.2386, 0.1007]], "relaxed_in": "r²SCAN+rVV10", "before_relaxation": {"source": "a calculated one from the Alexandria database", "space_group": "P-1", "cell": {"a": 6.415, "b": 7.925, "c": 7.945, "alpha": 114.39, "beta": 100.54, "gamma": 108.49}, "sites": [["Rb", "2i", 0.4389, 0.2821, 0.6835], ["Pu", "1a", 0, 0, 0], ["H", "1g", 0, 0.5, 0.5], ["Cl", "2i", 0.1123, 0.3794, 0.3658], ["Cl", "2i", 0.1159, 0.8638, 0.2475], ["Cl", "2i", 0.4467, 0.2297, 0.0711]]}}, "notes_on_the_results": {"notes": ["The formation energy is relative to bcc Rb, distorted δ-Pu (not its usual form, antiferromagnetic in r²SCAN+rVV10, unlike the real metal), H₂ molecules and Cl₂ molecules.", "The magnetic order is undecided, since the lowest states are too close to rank with confidence.", "The band gap is direct, at the zone-boundary point k = (0, 0.5, −0.5). Both edges of the gap belong to the majority spin. The valence bands are as high at the zone-boundary point k = (0, 0.5, 0), to within 0.01 eV. r²SCAN puts the filled 5f levels of plutonium too high and the empty ones too low, so the real gap may be much wider than r²SCAN's, as it was by 1.5 to 2 eV in our tests of three dioxides. Here k is in the reciprocal axes of the conventional cell."]}, "run_times": {"relaxation_and_ground_state": ["The learned potential PET-OMat, first guess at the structure, which DFT may not use (10 atoms): 9 s on 4 vCPUs (AMD EPYC).", "r²SCAN+rVV10 single point, 17 runs (spin-polarised): from 16 s (20 atoms, 18 k-points, light settings) to 3.5 min (20 atoms, 75 k-points) on 16 vCPUs, summing to 14 min.", "r²SCAN+rVV10 relaxation (10 atoms, 36 k-points, spin-polarised, 13 steps): 2.4 min on 16 vCPUs (AMD EPYC).", "r²SCAN+rVV10 single point with band energies, 3 runs (10 atoms, spin-polarised): from 35 s (36 k-points, bands at 19 k-points) to 1.9 min (150 k-points, bands at 77 k-points) on 16 vCPUs, summing to 4.3 min.", "r²SCAN+rVV10+SOC single point with band energies, 2 runs (10 atoms, 36 k-points): 3.3 min (bands at 19 k-points) and 11 min (with a search for the band edges over many further k-points) on 16 vCPUs.", "Together these used 9.2 vCPU-hours."]}}